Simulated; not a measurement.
{"formula": "Sr4CaMn2O6S2", "space_group": "P-4m2", "property": "vacancy", "of": {"defect": "Ca vacancy", "charge": 0}, "method": {"name": "r²SCAN supercell, relaxed in a fixed cell", "program": "dft", "known_error": "In 25 pure metals the vacancy's energy was 0.3 eV from the measured one on average and up to 1.1 eV off; no alloy or metallic compound was checked, and of magnetic compounds only two oxides, whose O vacancies were 0.3 and 0.9 eV too high."}, "notes": ["It is in a ferromagnetic supercell of 75 atoms that repeats every 8.6 Å.", "In the compound the chemical potential of Ca is at most its element's, and wherever it is lower, the vacancy costs less by as much.", "The remaining notes are on the crystal's structure and ground state.", "Without a U, r²SCAN can turn an insulating oxide or halide with moments into a metal.", "r²SCAN can give a metal moments that are too large, or that the real one lacks, and can choose the wrong order."], "caution": "The crystal's structure or ground state is in some doubt; see the notes after the results.", "values": {"formation_energy_with_its_atom_put_in_its_element_eV": 3.83, "the_same_with_no_atom_moved_eV": 5.74, "element_as": "fcc Ca (space group Fm-3m)", "change_of_net_moment_muB": -2.0}, "structure": {"cell": {"a": 3.86, "c": 16.893}, "sites": [["Sr", "2g", 0, 0.5, 0.2041], ["Sr", "2g", 0, 0.5, 0.4199], ["Ca", "1a", 0, 0, 0], ["Mn", "2g", 0, 0.5, 0.6821], ["O", "2e", 0, 0, 0.3015], ["O", "2f", 0.5, 0.5, 0.3017], ["O", "2g", 0, 0.5, 0.5652], ["S", "2g", 0, 0.5, 0.8882]], "relaxed_in": "r²SCAN", "starting_structure": "a calculated one from the Materials Project"}, "ground_state": {"method": "r²SCAN", "program": "dft", "energy_above_hull_meV_per_atom": 93, "magnetic_order": "ferromagnetic", "kind_of_order_is_decided_in_this_method": false}, "notes_on_the_results": {"notes": ["Relaxing moves the nearest atoms: 4 S by 0.34 Å outwards on average. The distances that shorten by 0.4 Å or more, to under 3.6 Å, are 4 Mn–S from 3.48 to 3.03 Å.", "One Sr lies 8.3 Å away, about as far as the supercell reaches, yet its bond to one O, which is 7.6 Å from the defect, goes from 2.45 to 2.60 Å. So the distortion may be that of the defect and its copies together, and a lone one's may differ. A learned potential (PET-OMat) gave DFT its first guess. It also pushed the atoms around this vacancy to look for other minima, and the lowest that it reached in that way led DFT to a higher form. From the undistorted crystal, DFT reached the same energy. Also relaxed: the same site from a pushed guess, 0.22 eV higher (its largest move is Ca's 1.97 Å and its shortest new contact is Mn–S at 2.99 Å). That comparison is only on the relaxation's coarser k-points.", "The remaining notes are on the crystal's structure and ground state.", "The magnetic order is undecided, since the lowest states are too close to rank with confidence.", "The ground state's Fermi level lies about 0.8 eV above a gap of about 0.4 eV, with 2 electrons between them for every 15 atoms."]}, "run_times": {"this_property": ["The learned potential PET-OMat, relaxations of a supercell with a vacancy (74 atoms, 1 defect position): 33 s on 16 vCPUs (Intel Xeon).", "r²SCAN relaxation in a fixed cell, 4 runs (16 k-points, spin-polarised): from 2.4 min (74 atoms, 6 steps) to 3.4 min (74 atoms, 9 steps) on 16 vCPUs (AMD EPYC), summing to 11 min.", "r²SCAN single point, 3 runs (spin-polarised): from 91 s (74 atoms, 16 k-points) to 7.1 min (74 atoms, 140 k-points) on 16 vCPUs (AMD EPYC), summing to 10 min.", "r²SCAN single point (15 atoms, 80 k-points, spin-polarised): 65 s on 4 vCPUs (Intel Xeon).", "Together these used 6.0 vCPU-hours.", "Its runs, timed or not, include those on the perfect crystal, but not any shared ones behind its element's energy."]}}